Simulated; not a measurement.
{"formula": "Ag2CrO2", "space_group": "P-3m1", "property": "plasma frequency and Fermi velocity", "method": {"name": "r²SCAN+U (U = 1 eV on Cr)", "program": "The DFT code and BoltzTraP2 26.3.1", "known_error": "In our tests on 28 metals, its plasma frequencies missed the measured ones by 13% in the median and were mostly too high, most of all in the magnets Fe and FeSn, at 1.7 and 2.6 times the measured."}, "notes": ["BoltzTraP2 interpolated the bands from 380 irreducible k-points. The sums over the Fermi surface are at 300 K, without spin–orbit coupling. The plasma frequency is Drude's, unscreened. All electrons are taken to have one mean free path λ, which isn't calculated. Correlations that make electrons heavier are left out.", "These figures depend on the U, and this method can leave a real Mott insulator metallic.", "These are the figures of the magnetic order that is given, and can change much with that order.", "The remaining notes are on the crystal's structure and ground state.", "r²SCAN+U can choose the wrong magnetic order, or give one to a crystal that really has none."], "caution": "The crystal's structure or ground state is in some doubt; see the notes after the results.", "values": {"plasma_frequency_eV": 3.85, "rms_fermi_velocity_1e5_m_per_s": 4.8, "resistivity_times_mean_free_path_1e-16_ohm_m2": 22.3, "lowest_plasma_frequency_eV": 2.17, "highest_plasma_frequency_eV": 4.45, "resistivity_times_mean_free_path_along_best_axis_1e-16_ohm_m2": 20.6, "resistivity_times_mean_free_path_along_worst_axis_1e-16_ohm_m2": 26.8, "spin_polarisation_of_current_percent": -23}, "structure": {"cell": {"a": 2.952, "c": 8.665}, "sites": [["Ag", "2d", "1/3", "2/3", 0.3692], ["Cr", "1a", 0, 0, 0], ["O", "2d", "1/3", "2/3", 0.1154]], "relaxed_in": "r²SCAN+U (U = 1 eV on Cr)", "starting_structure": "a calculated one from the Materials Cloud three-dimensional crystals database, as copied in the data set Massive Atomic Diversity"}, "ground_state": {"method": "r²SCAN+U", "program": "dft", "energy_above_hull_meV_per_atom": 21, "magnetic_order": "ferromagnetic"}, "notes_on_the_results": {"notes": ["The plasma frequency is 4.45 eV in the ab plane and 2.17 along c, with a root mean square of 3.85.", "The resistivity times λ is 20.6 × 10⁻¹⁶ Ω m² in the ab plane and 26.8 along c, with a harmonic mean of 22.3.", "The mean plasma frequency is 2.38 eV for the majority spin and 3.02 eV for the minority spin, which add in squares. In these sums the two spins have 0.29 and 0.03 states per eV and atom, with root-mean-square velocities of 3.13 and 12.4 × 10⁵ m/s. With one relaxation time, the current's spin polarisation is 23%, in favour of the minority spin.", "The remaining notes are on the crystal's structure and ground state.", "The crystal comes out as a metal with its U, which suits insulators: a U favours moments, and an order of charges or orbitals that would open a gap can be missed."]}, "run_times": {"this_property": ["r²SCAN+U single point with band energies, 3 runs (5 atoms, 2,304 k-points, spin-polarised): from 9 s (bands at 152 k-points) to 12 s (bands at 320 k-points) on 16 vCPUs (AMD EPYC), summing to 33 s.", "BoltzTraP2, band interpolation and Boltzmann transport, 2 runs (5 atoms, 4 bands): 14 s (380 irreducible k-points) and 15 s (152 irreducible k-points) on 4 vCPUs (Intel Xeon).", "Together these used 11 vCPU-minutes."]}}